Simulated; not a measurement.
{"formula": "Ca2Pd2Ga", "space_group": "Immm", "property": "plasma frequency and Fermi velocity", "method": {"name": "r²SCAN", "program": "The DFT code and BoltzTraP2 26.3.1", "known_error": "In our tests on 28 metals, its plasma frequencies missed the measured ones by 13% in the median and were mostly too high, most of all in the magnets Fe and FeSn, at 1.7 and 2.6 times the measured."}, "notes": ["BoltzTraP2 interpolated the bands from 2189 irreducible k-points. The sums over the Fermi surface are at 300 K, without spin–orbit coupling. The plasma frequency is Drude's, unscreened. All electrons are taken to have one mean free path λ, which isn't calculated. Correlations that make electrons heavier are left out."], "structure": {"cell": {"a": 4.193, "b": 5.706, "c": 8.988}, "sites": [["Ca", "4i", 0, 0, 0.3038], ["Pd", "4g", 0, 0.2508, 0], ["Ga", "2b", 0, 0.5, 0.5]], "relaxed_in": "r²SCAN", "starting_structure": "a calculated one from the Alexandria database"}, "values": {"plasma_frequency_eV": 4.42, "rms_fermi_velocity_1e5_m_per_s": 6.2, "resistivity_times_mean_free_path_1e-16_ohm_m2": 17.5, "lowest_plasma_frequency_eV": 2.62, "highest_plasma_frequency_eV": 6.41, "resistivity_times_mean_free_path_along_best_axis_1e-16_ohm_m2": 9.39, "resistivity_times_mean_free_path_along_worst_axis_1e-16_ohm_m2": 34.4}, "ground_state": {"method": "r²SCAN", "program": "dft", "energy_above_hull_meV_per_atom": 18, "magnetic_order": "none"}, "notes_on_the_results": {"notes": ["The plasma frequency is 6.41 eV along a, 3.26 along b and 2.62 along c, with a root mean square of 4.42. On their own k-mesh, these sums have 0.42 states per eV and atom at the Fermi level.", "The resistivity times λ is 9.39 × 10⁻¹⁶ Ω m² along a, 27.5 along b and 34.4 along c, with a harmonic mean of 17.5.", "The remaining notes are on the crystal's structure and ground state.", "The crystal lies 18 meV per atom above another structure of this formula, one from the Materials Project in space group C2/c."]}, "run_times": {"this_property": ["r²SCAN single point with band energies, 5 runs (5 atoms, 480 k-points): from 16 s (bands at 136 k-points) to 26 s (bands at 320 k-points) on 4 vCPUs (AMD EPYC), summing to 1.8 min.", "r²SCAN single point with band energies, 2 runs (5 atoms, 480 k-points): 11 s (bands at 911 k-points) and 15 s (bands at 2,189 k-points) on 16 vCPUs (AMD EPYC).", "BoltzTraP2, band interpolation and Boltzmann transport, 4 runs (5 atoms, 3 bands): from 6 s (136 irreducible k-points) to 21 s (2,189 irreducible k-points) on 4 vCPUs (AMD EPYC), summing to 41 s.", "Together these used 17 vCPU-minutes."]}}